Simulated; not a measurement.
{"formula": "YNi5Sn2", "space_group": "Immm", "property": "orbital make-up of the electronic states", "method": {"name": "r²SCAN, with Löwdin's projections of the states", "program": "our DFT code", "known_error": "In our tests on 61 crystals, our DFT code and VASP agreed within 0.05 eV on a centre and 1 point on a share nine times in ten, but another choice of orbitals often changes a share by 10 to 60% of itself, and typically moves a centre by 0.1 eV, or by 0.3 for an early metal's d and 0.7 for a metal's p."}, "notes": ["Our DFT code projects the states on free atoms' orbitals, made orthogonal by Löwdin's method, and our own script averages over energy, so counts and shares are approximate.", "A shell's centre is the mean energy of the middle 80% of its filled states, over all its element's atoms, and its marks are the means around their 10% and 90% points. Its count includes its share of the bonds, so a formally empty shell has one too.", "Energies are from the Fermi level, and states are counted down to −12 eV, or −17 for Y 4d, Sn 5s and Sn 5p. A shell may have gaps between its marks, so its centre is a mean and needn't be a level. Weight in a distant band can pull a mark far out, and the centre too.", "Densities of states are of both spins, and are converged to about 5%, except beside narrow peaks and in dips. Those at the Fermi level are averaged over about 0.1 eV, so beside a steep edge they take in its tail.", "The rest of the states lies in shells that aren't named, such as most elements' outer s, or in no orbital, as between the atoms. Most metals' empty p shells aren't projected on, so their neighbours' counts and shares take in part of that weight.", "The d shell of Y is wide enough to take in part of the neighbours' states, so its weight in the filled states and at the Fermi level can be too high.", "These states are calculated without spin–orbit coupling, which would split Sn 5p."], "caution": "The crystal's structure or ground state is in some doubt; see the notes after the results.", "structure": {"cell": {"a": 3.731, "b": 6.427, "c": 10.558}, "sites": [["Y", "2a", 0, 0, 0], ["Ni", "2d", 0.5, 0, 0.5], ["Ni", "8l", 0, 0.1877, 0.3866], ["Sn", "4j", 0.5, 0, 0.2576]], "relaxed_in": "r²SCAN", "starting_structure": "a calculated one from the Alexandria database"}, "values": {"filled_shells": {"Y 4d": {"electrons_per_atom": 2.1, "centre_eV": -2.43, "lower_mark_eV": -5.9, "upper_mark_eV": -0.5}, "Ni 3d": {"electrons_per_atom": 8.9, "centre_eV": -1.76, "lower_mark_eV": -3.2, "upper_mark_eV": -0.6}, "Sn 5s": {"electrons_per_atom": 1.5, "centre_eV": -8.0, "lower_mark_eV": -9.9, "upper_mark_eV": -3.5}, "Sn 5p": {"electrons_per_atom": 3.0, "centre_eV": -3.49, "lower_mark_eV": -6.1, "upper_mark_eV": -1.0}}, "states_at_the_fermi_level_per_eV_per_atom": 0.81, "mean_states_per_eV_per_atom_in_ranges_from_the_fermi_level": {"−1.5 to 0 eV": 1.86, "−0.3 to 0 eV": 0.84, "0 to 0.3 eV": 0.6, "0 to 1.5 eV": 0.5}, "shares_at_the_fermi_level_percent": {"Ni 3d": 68, "Sn 5p": 14, "Y 4d": 7, "Sn 5s": 2, "the rest": 10}, "states_at_the_fermi_level_per_eV_per_atom_of_its_element": {"Y 4d": 0.48, "Ni 3d": 0.88, "Sn 5s": 0.053, "Sn 5p": 0.44}}, "ground_state": {"method": "r²SCAN", "program": "our DFT code", "energy_above_hull_meV_per_atom": 132, "magnetic_order": "none"}, "notes_on_the_results": {"notes": ["Within 1.5 eV of the Fermi level the density of states, per eV and atom and averaged over about 0.1 eV, is highest (2.93) at −1.20 eV. It stays above half of that from −1.58 to −0.43 eV, which reaches beyond those 1.5 eV. Within 1.5 eV of the Fermi level it is lowest (0.37) at the upper end of that range.", "The remaining notes are on the crystal's structure and ground state.", "Started from a learned potential's guess instead, DFT relaxes the crystal into another form, with space group Immm and 15.64 Å³ per atom, which is 16 meV per atom lower, and which the energy above the hull doesn't count."]}, "run_times": {"this_property": ["Our DFT code, r²SCAN single point with density of states (8 atoms, 10×10×10 k-mesh, 19×19×19 k-mesh for the density of states): 38 s on 16 vCPUs (AMD EPYC)."]}}